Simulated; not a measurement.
{"film": "amorphous In–Zn oxide (In:Zn = 1:1)", "defect": "one N in place of an O", "series": "N atoms in place of O in amorphous In–Zn oxide (In:Zn = 1:1), from site to site", "method": "Plane-wave PAW DFT in our DFT code, at the one k-point (¼, ¼, ¼) and at the film's own fixed lattice. r²SCAN found the structures, with the middle of a smooth cutoff at 330 eV in the searches and then at 540 eV. HSE06, DD-PBE0 and HISS are single points at those structures, at 510 eV. DD-PBE0 has 1/ε∞ = 0.248 of exact exchange, by the film's calculated ε∞, and HISS is a double range-separated hybrid. An even number of electrons was relaxed without spin, and then tested for a lower magnetic state in r²SCAN, but not in the hybrids. \"HSE06, relaxed\" is no single point, but has each structure converged again in HSE06. At each charge DFT relaxed starting structures about the site. Where a first round of those gave a form of the wanted sort, with an even number of electrons, a learned potential proposed more. The lowest form of that sort was taken, which needn't be the lowest in the cell. Where hops were searched, it then settled, step by step, into any lower minimum that it reaches with its charge kept, either over less than 0.2 eV or, if that minimum is no hop away, by a way no higher than its lowest hop. The film wasn't annealed about it. At −1 it's the ion N³⁻ at the chosen O's site, or within 2.5 Å of it. At 0 that N has one hole, and at +1 it's bonded to a neighbouring O, wherever the two then lie. A lone N with two holes, or one that is bonded to several O, wasn't searched. A single hole counts as trapped if two atoms have at least 0.45 of its spin in r²SCAN, by Hirshfeld's moments. r²SCAN tends to spread a hole, and to distort the film too little about it. It may find none where a hybrid would, and the hybrids' single points may bind one too weakly. That, or a missed form, would make the correlation energy U too low. A formation energy has the Fermi level at the same method's conduction edge, counts N from ½N₂ and O from ½O₂ at rest, and has Kumagai and Oba's correction for a charge's images. A level (q/q′) is the Fermi level at which those charges' lowest forms tie. Unless they say otherwise, levels are counted from the same method's conduction edge in the perfect cell, with its atoms at rest, so a positive one is in the band. The valence edge is that cell's highest filled level, and a level under it means that the holes would rather be in the band. Two charges' forms may lie at different places, and what is calculated from both then includes the energy of that move. The edges are from a 2×2×2 mesh through Γ. Electrons that spread over more than a quarter of the atoms are the band's, and give no value. Atoms' charges and spins, lengths and harmonic wavenumbers are r²SCAN's, the last with all but the defect's own atoms held. A free energy adds the ideal gases, those atoms' modes and an O₂'s spin states, less the chosen O's three modes for each O of the film that those atoms include or replace, and no other change in the film's vibrations or edges. To see whether the glass itself had relaxed, each of r²SCAN's forms was undone and relaxed, which can miss a gain. A form one hop away wasn't, and may include one. It's the end of a hop that was recorded, and others may end lower. In, Ga and Zn count as bonded to O, F or N within 2.65, 2.35 and 2.5 Å, and to Cl within 0.35 more. Two anions are bonded within 2.1 Å, or 2.3 with Cl. A metal's count of O leaves out an added O₂. Its bond to O is broken or made if it passes that length by 0.15 Å on both sides. Coordinates are in Å from the middle of the defect's anions, or from the O that has most of a lone hole, as are a form's distances to the chosen site and to other forms. The film's change leaves out any atom that is added or taken out, with its bonds.", "film's_making": "The film is modelled by 7 cubic, periodic and stoichiometric cells of 162 atoms, with no surface and no hydrogen of their own. A learned potential cooled each from a melt, at 10 K/ps from 1,900 to 700 K, at no pressure. 5 more of this film's cells were dropped for beginning to crystallise. r²SCAN relaxed the cells to zero pressure, though a cube keeps a shear stress of about 1 GPa, and aged them: it put a vacancy (neutral, and +2) or a proton at each O, or a hydride beside each metal atom, relaxed, undid that and relaxed again, and kept any form that was over 0.04 eV lower with no O–O or metal–metal bond. A wider search can still find lower ones. A sputtered or ALD film isn't made so, and its structure may differ.", "known_errors": "At 30 sites of ten such defects in three compositions, r²SCAN's search was repeated with up to twice the starts and other random shakes. Of their 55 forms, 51 kept their energy within 0.05 eV. The other four differed by 0.3 to 0.5 eV (20 to 35% of r²SCAN's mean gap), two each way, so a search can miss a lower form. In cells four times as large, relaxed again in r²SCAN at the lower cutoff and with no new search, 55 formation energies moved by 0.13 eV, and 39 levels by 0.12 (root mean squares; both about 9% of that gap). Those of charged added O, of two holes and of two trapped electrons moved by up to 0.5. At the same structures, 16 r²SCAN levels differed in VASP by 0.04 eV, and 47 formation energies by 0.08 (root mean squares; 3 and 6% of that gap). From each method's conduction edge, 27 two-electron levels of added O, and of N, F or Cl in an O's place, lay on average 0.60 eV higher in r²SCAN than in the RPA with G₀W₀'s edge, and 0.42 higher in HSE06 (20 and 14% of G₀W₀'s gap). DD-PBE0's and HISS's differed from the RPA's by 2 and 4% of it (root mean squares).", "lab_check": "No energy or level of this defect in an amorphous film was compared with a measurement, so those and their trends with composition are unchecked. In crystals, the enthalpies of making Zn₃N₂, GaN and InN from their metals' oxides and N₂, with O₂ given off, were compared with measured ones, at 298 K and with r²SCAN's harmonic modes. HSE06's were 8% too low (0.39 eV for each N; a root mean square), which misses our bar of 0.2 eV, DD-PBE0's 8%, r²SCAN's 6% and HISS's 3%. HSE06's changes between metals were off by 22% of the measured changes, within our bar of 50%. In crystalline ZnO, the (0/−1) level's depth under the conduction edge was compared with a measured optical threshold. HSE06's was 45% too shallow (0.95 eV), which misses our bar of 0.3 eV, r²SCAN's 72%, DD-PBE0's 30% and HISS's 27%, though a threshold can overstate a level's depth. There HSE06 puts most of the neutral form's hole on N, as is observed. The level's change between oxides is unchecked. HSE06's gap of amorphous InGaZnO₄ is 21% under measured ones, and DD-PBE0's and HISS's are 8 to 9% over.", "cell": {"atoms": "In36 Zn36 O90", "side_Å": 12.76, "film's_density_g/cm³": 6.32}, "site": "cell 4, site 161 (InZn3), an O that was chosen at random, apart from its cell's others", "that_O_in_the_perfect_film": {"its_metals_(and_how_many_O_each_has)": "Zn at 1.92 Å (4 O), Zn at 1.96 Å (4 O), Zn at 2.04 Å (5 O), In at 2.21 Å (5 O)", "Bader_charge_e": -1.27, "electron's_potential_energy_over_the_mean_at_O_eV": -0.06, "atoms_within_3.5_Å_of_it_xyz": "O 0.00 0.00 0.00; Zn -0.67 -0.80 1.61; Zn 1.57 1.04 0.54; Zn 0.22 -1.19 -1.64; In -0.58 1.64 -1.36; O 0.87 0.58 -2.43; O 2.03 -1.81 1.07; O 0.69 2.85 -0.02; O -2.05 0.51 2.08; O -1.67 -1.87 -1.71; O -2.65 1.24 -0.98; Zn -3.01 -0.67 -1.06; O 3.11 0.66 -0.74; Zn -2.67 1.84 0.90; O 1.70 -2.49 -1.52; O -0.99 -2.89 1.53; In 0.79 -3.39 0.39"}, "cell's_gap_eV": {"r²SCAN": 0.91, "HSE06": 1.94, "DD-PBE0": 2.61, "HISS": 2.85, "HSE06, relaxed": 2.01}, "calculated_static_permittivity_in_the_correction": 14.6, "charges": [{"charge": "+1", "starting_structures": "33, of which 1 shared their charge with a band, or had no bond to hold it", "it_is": "N bonded to an O", "bonds": ["O–N at 1.571 Å"], "its_anions": [{"atom": "O", "its_metals_(and_how_many_O_each_has)": "In at 2.17 Å (5 O), In at 2.23 Å (6 O), In at 2.25 Å (5 O)", "Bader_charge_e": -0.93}, {"atom": "N", "its_metals_(and_how_many_O_each_has)": "Zn at 1.91 Å (3 O), Zn at 1.99 Å (3 O), Zn at 2.05 Å (3 O)", "Bader_charge_e": -0.89}], "from_the_chosen_site_Å": 1.9, "film's_change": {"furthest_move": "O by 1.28 Å", "move_over_0.5_Å": "3 O, 1 In and 2 Zn", "bonds_broken": "3 In–O and 1 Zn–O", "bonds_made": "3 In–O and 1 Zn–O"}, "atoms_within_3.5_Å_xyz": "O 0.58 -0.46 0.27; N -0.58 0.46 -0.27; Zn -1.97 0.32 1.03; In -0.61 -2.25 -0.39; Zn -0.02 2.31 -0.73; Zn -1.10 -0.08 -2.18; In 2.10 -0.35 -1.35; O 0.41 -1.40 -2.26; In 1.01 -0.80 2.37; O -1.07 -0.14 2.71; O 1.80 1.78 -1.70; O -2.32 -1.85 0.86", "its_own_atoms'_wavenumbers_cm⁻¹": [680, 641, 499, 455, 327, 312], "highest_filled_Kohn–Sham_level,_where_it's_over_the_valence_edge_and_lies_at_the_defect,_from_the_conduction_edge_eV": {"HSE06, relaxed": -1.84}, "formation_energy_eV": {"r²SCAN": 4.51, "HSE06": 4.52, "DD-PBE0": 4.83, "HISS": 5.03, "HSE06, relaxed": 4.53}, "of_which_the_images'_correction_in_r²SCAN_eV": 0.07, "to_add_for_a_free_energy_eV": {"against": "1 bar of N₂ and 0.2 bar of O₂"}}, {"charge": "0", "starting_structures": "7, of which 1 shared their charge with a band, or had no bond to hold it", "its_anions": [{"atom": "N", "its_metals_(and_how_many_O_each_has)": "Zn at 1.92 Å (3 O), Zn at 1.97 Å (3 O), Zn at 2.10 Å (4 O), In at 2.22 Å (4 O)", "Bader_charge_e": -1.18, "spin": 0.63}], "atoms_with_at_least_0.1_of_the_hole's_spin": [{"atom": "N", "its_metals_(and_how_many_O_each_has)": "Zn at 1.92 Å (3 O), Zn at 1.97 Å (3 O), Zn at 2.10 Å (4 O), In at 2.22 Å (4 O)", "Bader_charge_e": -1.18, "spin": 0.63, "is_the_defect's_own_atom": true}], "from_the_chosen_site_Å": 0.02, "film's_change": {"furthest_move": "Zn by 0.08 Å"}, "atoms_within_3.5_Å_xyz": "N 0.00 0.00 0.00; Zn -0.61 -0.85 1.60; Zn 1.55 1.05 0.59; Zn 0.18 -1.22 -1.70; In -0.55 1.64 -1.39; O 0.93 0.55 -2.44; O -2.01 0.47 2.04; O 2.04 -1.84 1.06; O 0.72 2.90 -0.03; O -2.64 1.24 -1.01; O -1.71 -1.91 -1.75; O 3.11 0.66 -0.71; Zn -3.00 -0.67 -1.08; Zn -2.65 1.82 0.87; O 1.69 -2.48 -1.53; O -0.98 -2.95 1.54", "formation_energy_eV": {"r²SCAN": 4.53, "HSE06": 4.71, "DD-PBE0": 4.72, "HISS": 4.83, "HSE06, relaxed": 4.69}}, {"charge": "−1", "starting_structures": "25", "it_is": "a nitride ion", "its_anions": [{"atom": "N", "its_metals_(and_how_many_O_each_has)": "Zn at 1.88 Å (3 O), Zn at 1.93 Å (3 O), Zn at 1.96 Å (4 O), In at 2.13 Å (4 O)", "Bader_charge_e": -1.47}], "from_the_chosen_site_Å": 0.02, "film's_change": {"furthest_move": "O by 0.19 Å"}, "atoms_within_3.5_Å_xyz": "N 0.00 0.00 0.00; Zn -0.67 -0.68 1.62; Zn 1.58 0.93 0.59; Zn 0.26 -1.14 -1.57; In -0.55 1.62 -1.26; O 0.94 0.64 -2.47; O 2.08 -1.84 1.07; O -2.11 0.56 2.13; O 0.73 2.96 0.07; O -1.70 -1.88 -1.73; O -2.72 1.28 -0.98; Zn -2.98 -0.65 -1.03; O 3.17 0.66 -0.72; O 1.73 -2.48 -1.54; Zn -2.69 1.86 0.89; In 0.75 -3.33 0.38; O -1.03 -2.96 1.56", "its_own_atoms'_wavenumbers_cm⁻¹": [707, 553, 451], "highest_filled_Kohn–Sham_level,_where_it's_over_the_valence_edge_and_lies_at_the_defect,_from_the_conduction_edge_eV": {"r²SCAN": -0.14, "HSE06": -1.04, "DD-PBE0": -1.7, "HISS": -1.77, "HSE06, relaxed": -1.09}, "formation_energy_eV": {"r²SCAN": 4.46, "HSE06": 4.31, "DD-PBE0": 4.03, "HISS": 4.15, "HSE06, relaxed": 4.28}, "of_which_the_images'_correction_in_r²SCAN_eV": 0.11, "to_add_for_a_free_energy_eV": {"against": "1 bar of N₂ and 0.2 bar of O₂", "100 °C": -0.05}}], "between_the_charges'_forms_in_r²SCAN_Å": {"+1 and 0": 1.9, "+1 and −1": 1.9, "0 and −1": 0.0}, "levels_from_the_conduction_edge_eV": {"(+1/−1)": {"r²SCAN": -0.03, "HSE06": -0.1, "DD-PBE0": -0.4, "HISS": -0.44, "HSE06, relaxed": -0.13}, "(+1/0)": {"r²SCAN": 0.02, "HSE06": 0.18, "DD-PBE0": -0.12, "HISS": -0.2, "HSE06, relaxed": 0.17}, "(0/−1)": {"r²SCAN": -0.07, "HSE06": -0.39, "DD-PBE0": -0.69, "HISS": -0.69, "HSE06, relaxed": -0.42}}, "those_levels_over_the_valence_edge_eV": {"(+1/−1)": {"r²SCAN": 0.88, "HSE06": 1.83, "DD-PBE0": 2.2, "HISS": 2.4, "HSE06, relaxed": 1.88}, "(+1/0)": {"r²SCAN": 0.92, "HSE06": 2.12, "DD-PBE0": 2.49, "HISS": 2.65, "HSE06, relaxed": 2.17}, "(0/−1)": {"r²SCAN": 0.84, "HSE06": 1.54, "DD-PBE0": 1.92, "HISS": 2.16, "HSE06, relaxed": 1.59}}, "correlation_energy_U,_the_second_electron's_level_less_the_first's_eV": {"r²SCAN": -0.08, "HSE06": -0.58, "DD-PBE0": -0.57, "HISS": -0.49, "HSE06, relaxed": -0.59}, "stablest_of_these_charges_at_the_conduction_edge,_before_any_hop": {"r²SCAN": "−1", "HSE06": "−1", "DD-PBE0": "−1", "HISS": "−1", "HSE06, relaxed": "−1"}, "those_methods_agree_on_it": true, "formation_energy_of_this_site's_bare_vacancy,_before_any_settling_elsewhere,_by_charge_eV": {"+2": {"r²SCAN": 2.29, "HSE06": 2.31, "DD-PBE0": 2.92, "HISS": 3.23, "HSE06, relaxed": 2.34}, "0": {"r²SCAN": 3.4, "HSE06": 3.15, "DD-PBE0": 3.17, "HISS": 3.65, "HSE06, relaxed": 3.12}}, "energy_of_filling_it_from_½N₂,_with_electrons_at_the_conduction_edge_eV": {"from charge 0 to −1": {"r²SCAN": 1.07, "HSE06": 1.16, "DD-PBE0": 0.85, "HISS": 0.49, "HSE06, relaxed": 1.16}, "from charge +2 to −1": {"r²SCAN": 2.17, "HSE06": 2.0, "DD-PBE0": 1.11, "HISS": 0.92, "HSE06, relaxed": 1.94}}, "notes": ["At charge +1, the film doesn't go back once the defect is undone, but in r²SCAN stays 0.21 eV over where it began.", "At charge −1, in r²SCAN, the highest filled level lies over the conduction edge or within 0.3 eV of it, so in a larger cell the band may take its electrons."], "note_on_the_runs": "A run of rough relaxations has up to four, with the time of all and the steps of the longest.", "run_times": ["rough r²SCAN relaxations of a search, in our DFT code, 32 runs (162 atoms): 56 to 1,449 s each on 4 vCPUs (AMD EPYC, Intel Xeon).", "relaxations with a learned potential, and not DFT, 2 runs (162 atoms): 6 s each on one shared H100.", "r²SCAN relaxation and single point, in our DFT code, 4 runs (162 atoms): 239 to 603 s each on 8 vCPUs (AMD EPYC, AMD EPYC 9755).", "single points in HSE06, DD-PBE0, HISS, with the search for lower states, in our DFT code, 3 runs (162 atoms): 38 to 114 s each on one H100.", "HSE06 relaxation and single point, in our DFT code, 3 runs (162 atoms): 23 to 49 s each on one H100.", "r²SCAN force constants by finite differences, in our DFT code, 3 runs (162 atoms): 191 to 721 s each on 8 vCPUs (AMD EPYC, AMD EPYC 9755).", "the molecule N₂ in each method, with its modes, in our DFT code (2 atoms): 198 s on 8 vCPUs (Intel Xeon).", "the molecule O₂ in each method, in our DFT code (2 atoms): 44 s on one H200.", "rough r²SCAN relaxations of a search, in our DFT code (162 atoms): 11 s on one H200.", "r²SCAN relaxation and single point, in our DFT code (162 atoms): 17 s on one H200.", "single points in HSE06, DD-PBE0, HISS, with the search for lower states, in our DFT code (162 atoms): 47 s on one H200.", "HSE06 relaxation and single point, in our DFT code (162 atoms): 29 s on one H200.", "single points in r²SCAN, HSE06, DD-PBE0, HISS, with the search for lower states, in our DFT code (162 atoms): 127 s on one H200.", "single points in HSE06, with the search for lower states, in our DFT code (162 atoms): 40 s on one H200."]}